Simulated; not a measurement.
{"formula": "Rb2In2B2P4O16(OH)2", "space_group": "P-1", "property": "relaxed structure and formation energy", "method": {"name": "r²SCAN", "program": "dft", "known_error": "On oxides and halides in our tests, it missed measured formation enthalpies by 0.07 eV per atom and volumes by 1% on average. Its competing phases and elements may have used one too. Put on one zero, their energies agreed within 0.13 meV per atom in nine of ten, but about one magnetic run in fifty ended in another state."}, "notes": ["The hull is built from a list of measured and predicted phases of these elements, in the same method. Most of those were relaxed by a learned potential and then loosely by DFT, which in a few left the potential's cell as it was.", "A label such as P1 counts that element's sites, in the structure's order.", "Our list of phases has no other structure of this formula, so none was compared.", "The gap in r²SCAN is typically 20 to 30% too narrow, by our tests."], "values": {"formation_energy_eV_per_atom": -2.301, "energy_above_hull_meV_per_atom": 0, "cohesive_energy_eV_per_atom": 5.24, "band_gap_eV": 5.07, "gap_is_direct": false, "least_direct_gap_eV": 5.11, "density_g_per_cm3": 3.72, "volume_Å3_per_atom": 12.45, "magnetic_order": "none", "dimensions_of_bonding": 3, "is_polar": false, "nearest_neighbours_Å": {"H–O": 0.97, "B–O": 1.45, "P–O": 1.51, "In–O": 2.13, "Rb–O": 2.9}, "neighbours": {"Rb": "10 O at 2.90 to 3.20 Å [3 more O at 3.74 to 3.81 Å]", "In": "6 O (1 at 2.13, 3 at 2.14 and 2 at 2.18 Å) [InO₆ octahedron, angles 82 to 100°]", "H": "1 O at 0.97 Å, facing 1 O at 2.05 Å (O–H···O 141°)", "B": "4 O at 1.45 to 1.48 Å", "P1 and P2": "4 O at 1.51 to 1.57 Å", "O1 and O7": "1 P at 1.51 to 1.54 Å, 1 In at 2.14 Å (P–O–In 131 to 144°) and 1 Rb at 3.13 to 3.20 Å", "O2, O4 and O9": "1 P at 1.51 to 1.53 Å, 1 In at 2.13 to 2.18 Å (P–O–In 125 to 143°) and 2 Rb at 2.90 to 3.10 Å", "O3": "1 H at 0.97 Å, 1 B at 1.47 Å and 1 In at 2.18 Å (B–O–In 132°)", "O5 and O8": "1 B at 1.46 to 1.48 Å, 1 P at 1.55 to 1.57 Å (B–O–P 128 to 136°) and 1 Rb at 2.93 to 2.95 Å", "O6": "1 B at 1.45 Å and 1 P at 1.55 Å (B–O–P 134°)"}, "shortest_distances_of_other_pairs_Å": {"Rb–P": 3.47, "Rb–In": 3.85}, "lowest_mixture_of_other_formulas": [{"formula": "RbInP2O7", "space_group": "P2_1/c", "share_of_atoms": 0.611, "formation_energy_eV_per_atom": -2.389, "structure_is_from": "the Materials Project"}, {"formula": "RbB5O7(OH)2·H2O", "space_group": "P2_1/c", "share_of_atoms": 0.222, "formation_energy_eV_per_atom": -2.145, "structure_is_by_analogy": true}, {"formula": "InPO4·H2O", "space_group": "P-1", "share_of_atoms": 0.1, "formation_energy_eV_per_atom": -1.863, "structure_is_from": "the Materials Project"}, {"formula": "BPO4", "space_group": "I-4", "share_of_atoms": 0.067, "formation_energy_eV_per_atom": -2.48, "structure_is_from": "the Materials Project"}], "energy_above_that_mixture_meV_per_atom": -13}, "structure": {"cell": {"a": 5.342, "b": 8.405, "c": 8.461, "alpha": 87.72, "beta": 80.11, "gamma": 86.92}, "sites": [["Rb", "2i", 0.2232, 0.3288, 0.1173], ["In", "2i", 0.2192, 0.8116, 0.2055], ["H", "2i", 0.0961, 0.8771, 0.5284], ["B", "2i", 0.3912, 0.7278, 0.5632], ["P", "2i", 0.284, 0.9345, 0.8092], ["P", "2i", 0.3087, 0.4186, 0.6943], ["O", "2i", 0.0363, 0.9844, 0.7453], ["O", "2i", 0.0633, 0.3602, 0.7906], ["O", "2i", 0.2197, 0.808, 0.4628], ["O", "2i", 0.2248, 0.818, 0.9532], ["O", "2i", 0.2508, 0.5979, 0.6566], ["O", "2i", 0.3729, 0.3304, 0.5334], ["O", "2i", 0.4264, 0.075, 0.8469], ["O", "2i", 0.4617, 0.841, 0.6728], ["O", "2i", 0.4697, 0.5991, 0.2132]], "relaxed_in": "r²SCAN", "before_relaxation": {"source": "a measured one from the Crystallography Open Database", "space_group": "P-1", "cell": {"a": 5.316, "b": 8.321, "c": 8.484, "alpha": 87.35, "beta": 80.23, "gamma": 86.78}, "sites": [["Rb", "2i", 0.2225, 0.3305, 0.1168], ["In", "2i", 0.2234, 0.8116, 0.2026], ["H", "2i", 0.12, 0.859, 0.493], ["B", "2i", 0.385, 0.7296, 0.5608], ["P", "2i", 0.2832, 0.9324, 0.8107], ["P", "2i", 0.306, 0.4179, 0.6926], ["O", "2i", 0.0276, 0.9829, 0.756], ["O", "2i", 0.0608, 0.3604, 0.7877], ["O", "2i", 0.2184, 0.8113, 0.4578], ["O", "2i", 0.2355, 0.812, 0.9522], ["O", "2i", 0.2471, 0.5977, 0.6494], ["O", "2i", 0.3703, 0.3256, 0.5346], ["O", "2i", 0.4256, 0.0744, 0.8474], ["O", "2i", 0.4564, 0.8417, 0.6718], ["O", "2i", 0.4725, 0.5973, 0.2161]]}}, "measured": ["Measured at 295 K: a = 5.316 Å, b = 8.321 Å, c = 8.484 Å, α = 87.35°, β = 80.23° and γ = 86.78° (Huang et al., Zeitschrift für Kristallographie - New Crystal Structures, 2002; COD 8100651). The relaxed volume is 1.2% larger. In the measured cell, the relaxed fractional coordinates put every atom but H within 0.10 Å of its measured place, and every H within 0.35 Å. A measured place of H is often rough, above all where it was found with X-rays, which hardly see H and put it too near the atom that it is bonded to."], "notes_on_the_results": {"notes": ["DFT reaches this structure both by itself and after a learned potential has taken the relaxation's first steps. No distortion of lower symmetry was looked for, except any that an order of spins or orbitals brings, so the crystal may be unstable against one.", "Through its 6 O, In shares corners with 1 B and 5 P. Through its 4 O, B shares corners with 1 In and 3 P. Through its 4 O, P1 shares corners with 3 In and 1 B. Through its 4 O, P2 shares corners with 2 In and 2 B. That count leaves out Rb.", "The formation energy is relative to bcc Rb, tetragonal In, H₂ molecules, α-rhombohedral B, black P (measured enthalpies usually start from red P or else from white P, which lies higher) and O₂ molecules.", "The relaxed crystal is itself among the listed phases, one from the Materials Project, and the Materials Project or the COD lists a sample in its space group.", "No moments survive from a start with parallel spins.", "The band gap is indirect, from the zone-boundary point k = (0, 0, 0.5) to Γ. The least direct gap lies at Γ. Here k is in the reciprocal axes of the conventional cell."]}, "run_times": {"relaxation_and_ground_state": ["The learned potential PET-MAD, first guess at the structure, which DFT may not use (30 atoms): 16 s on 4 vCPUs (AMD EPYC).", "r²SCAN single point, 3 runs (30 atoms): from 10 s (32 k-points, spin-polarised) to 15 s (112 k-points) on 16 vCPUs (AMD EPYC), summing to 39 s.", "r²SCAN relaxation, 3 runs (30 atoms): from 12 s (32 k-points, 7 steps) to 16 s (16 k-points, 8 steps) on 16 vCPUs (AMD EPYC), summing to 44 s.", "r²SCAN single point with band energies, 2 runs (30 atoms, 32 k-points): 13 s (bands at 36 k-points) and 25 s (bands at 110 k-points) on 16 vCPUs (AMD EPYC).", "Together these used 33 vCPU-minutes."]}}